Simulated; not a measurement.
{"formula": "ScMgPd4Sn2", "space_group": "R-3m", "property": "Bader charges", "method": {"name": "r²SCAN, with Bader's analysis of the density", "program": "our DFT code", "known_error": "In our tests on over 100 crystals, our DFT code's and VASP's mean charges of an element differed by 0.01 e in the median, and by about 0.3 e at most, in perchlorates, where our DFT code's match a calculation with all the electrons."}, "notes": ["A Bader charge is not an oxidation state: in a salt it's usually smaller, and in an alloy it also counts how the atoms share the space.", "Our own script averages the atoms' charges, and gives any maximum of the density on a bond between two like atoms of a non-metal or metalloid to those atoms.", "Electrons between the atoms, as in an electride, count as an atom's unless the density has a maximum there.", "The values leave out spin–orbit coupling."], "values": {"mean_charges_e": {"Sc": 1.63, "Mg": 1.62, "Pd": -0.94, "Sn": 0.25}, "mean_basin_volumes_Å3": {"Sc": 10.3, "Mg": 5.6, "Pd": 20.6, "Sn": 19.2}}, "structure": {"cell": {"a": 4.594, "c": 22.498}, "sites": [["Sc", "3a", 0, 0, 0], ["Mg", "3b", 0, 0, 0.5], ["Pd", "6c", 0, 0, 0.1252], ["Pd", "6c", 0, 0, 0.3754], ["Sn", "6c", 0, 0, 0.2494]], "relaxed_in": "r²SCAN", "starting_structure": "a calculated one from the Alexandria database"}, "ground_state": {"method": "r²SCAN", "program": "our DFT code", "energy_above_hull_meV_per_atom": 11, "magnetic_order": "none"}, "run_times": {"this_property": ["Our DFT code, r²SCAN single point with Bader charges (8 atoms, 864 k-points): 29 s on 4 vCPUs (AMD EPYC)."]}}